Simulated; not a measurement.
{"formula": "AlCrS3", "space_group": "Cmc2_1", "property": "effective masses", "method": {"name": "r²SCAN+rVV10 without spin–orbit coupling or phonons, as the bare bands' conductivity masses, averaged over each edge's carriers at 300 K", "program": "The DFT code and BoltzTraP2 26.3.1", "known_error": "We have no test on magnets or on bands as narrow as its holes', whose masses depend strongly on the functional, and whose real carriers often hop as small polarons."}, "notes": ["The layers lie in the ac plane.", "A carrier's mass is the harmonic mean over directions.", "The distance to the next band is the least at one k-point, among the states within 0.1 eV of the edge.", "A density-of-states mass is that of one band with both spins which would hold as many carriers.", "The moments are held in their order, which a real crystal may have lost at 300 K. Another order, even of nearly the same energy, can halve or double a heavy mass.", "Coordinates of k are in the reciprocal axes of the conventional cell.", "The remaining notes are on the crystal's structure and ground state.", "Without a U, the gap in r²SCAN+rVV10 of a compound with moments on an open d shell can be several times too narrow.", "r²SCAN+rVV10 can choose the wrong magnetic order, or give one to a crystal that really has none."], "caution": "Some of these results are doubtful; see the notes after them.", "structure": {"cell": {"a": 3.596, "b": 18.402, "c": 5.832}, "sites": [["Al", "4a", 0, 0.1182, 0], ["Cr", "4a", 0, 0.3282, 0.0683], ["S", "4a", 0, 0.1111, 0.3778], ["S", "4a", 0, 0.2253, 0.8021], ["S", "4a", 0, 0.4324, 0.3334]], "relaxed_in": "r²SCAN+rVV10", "starting_structure": "a calculated one from the Alexandria database"}, "values": {"electron_mass_mₑ": 1.2, "electron_masses_by_direction_mₑ": {"along c": 0.78, "along b": 1.7, "along a": 1.8}, "electron_mass_within_layers_mₑ": 1.1, "electron_density_of_states_mass_mₑ": 1.2, "effective_density_of_conduction_states_at_300_K_per_cm3": 3.3e+19, "conduction_bottom_at": "near k = (0.36, 1, 0)", "distance_to_the_next_conduction_band_of_its_spin_eV": 0.14, "distance_to_the_conduction_bottom_of_the_other_spin_eV": 0.65, "hole_mass_mₑ": 3.5, "hole_masses_by_direction_mₑ": {"along a": 3.3, "along b": 3.5, "along c": 3.8}, "hole_mass_within_layers_mₑ": 3.5, "hole_density_of_states_mass_mₑ": 4.7, "effective_density_of_valence_states_at_300_K_per_cm3": 2.6e+20, "valence_top_at": "near k = (0.14, 0, 0)", "distance_to_the_next_valence_band_of_its_spin_eV": 0.0, "distance_to_the_valence_top_of_the_other_spin_eV": 0.09}, "ground_state": {"method": "r²SCAN+rVV10", "program": "dft", "energy_above_hull_meV_per_atom": 13, "magnetic_order": "ferromagnetic"}, "notes_on_the_results": {"notes": ["HSE06 puts the valence top at Γ, so the holes' masses may differ from these.", "The remaining notes are on the crystal's structure and ground state.", "The crystal lies 13 meV per atom above another structure of this formula, one built by analogy with a form of GaCrSe₃, in space group Pnma."]}, "run_times": {"this_property": ["r²SCAN+rVV10 single point with band energies, 7 runs (10 atoms, 288 k-points, spin-polarised): from 9 s (bands at 1 k-point) to 30 s (bands at 320 k-points) on 16 vCPUs (AMD EPYC), summing to 2.4 min.", "BoltzTraP2, band interpolation and Boltzmann transport (10 atoms, 9 bands, 558 irreducible k-points): 25 s on 4 vCPUs (Intel Xeon).", "Together these used 41 vCPU-minutes."]}}